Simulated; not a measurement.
{"film": "amorphous In–Ga–Zn oxide (In:Ga:Zn = 4:2:3)", "defect": "none", "method": "Plane-wave PAW DFT in VASP 6.6.1, with the potentials In_d, Ga_d_GW, Zn, O and H, at 450 eV, in a periodic amorphous cell of about 72 metal atoms, made self-consistent at the one k-point (¼, ¼, ¼). Each run begins with a rough one in PBEsol, which in a charged cell gives a BRMIX warning, as it starts from neutral atoms. Every run is a single point at a structure that r²SCAN relaxed in our DFT code, in a cell that a learned potential had quenched. r²SCAN and LAK are meta-GGAs, and HSE06 is a screened hybrid. A quadrupole coupling, as NMR sees it, is C_Q = eQV_zz/h, where V_zz is the largest principal value in size of the electric field gradient at the nucleus, with the atoms at rest and no spin. η is that tensor's asymmetry, from 0 to 1, and near 1 the sign of C_Q means little. Q is 2.85783 for ²H, −25.58 for ¹⁷O, 772 for ¹¹⁵In, 107 for ⁷¹Ga and 122 for ⁶⁷Zn, in mb (Pyykkö, Mol. Phys. 116, 1328, 2018), the last good to 8%. The cores are frozen, so their polarisation is left out. Semicore r²SCAN frees the s and p shells under the metals' d shells, with their _sv_GW potentials at 520 eV. In, Ga and Zn count as bonded to O within 2.65, 2.35 and 2.5 Å, and to H within 2.45, 2.2 and 2.25, and H to O within 1.3.", "film's_making": "The film is modelled by 6 cubic, periodic and stoichiometric cells of 168 atoms, with no surface and no hydrogen of their own. A learned potential cooled each from a melt, at 10 K/ps from 1,900 to 700 K, at no pressure. 2 more of this film's cells were dropped for beginning to crystallise. r²SCAN relaxed the cells to zero pressure, though a cube keeps a shear stress of about 1 GPa, and aged them: it put a vacancy (neutral, and +2) or a proton at each O, or a hydride beside each metal atom, relaxed, undid that and relaxed again, and kept any form that was over 0.04 eV lower with no O–O or metal–metal bond. A wider search can still find lower ones. A sputtered or ALD film isn't made so, and its structure may differ.", "known_errors": "Against PySCF's r²SCAN with all electrons in 11 small molecules, the gradients at In, Ga and Zn were on average 10 to 12% too small with the usual potentials, and 2 to 4% with semicore ones, which free the next s and p shells. With either they were about 4% too small at O, and 3% too large at H. In four cells of amorphous InGaZnO₄, semicore potentials raised In's by 10%, Ga's by 9% and Zn's by 4%. No value here is corrected for that. In five defects' cells with the usual potentials, a cutoff of 600 eV or four k-points moved an element's in r²SCAN by under 1% on average. No larger cell was tried, and no second code has repeated a film.", "lab_check": "Against seven measured couplings of Zn, Ga and O in crystalline oxides and hydroxides, r²SCAN's median miss was 20%, which misses our bar of 15%, LAK's 20% and HSE06's 18%. r²SCAN's were 20 to 26% too small at three Ga, 43% at the one Zn, and up to 17% too large at three O. With semicore potentials, which we tried afterwards, its median miss was 18%. We found none at In or H, or in a film.", "series": "Quadrupole couplings: perfect cells of amorphous In–Ga–Zn oxide (In:Ga:Zn = 4:2:3)", "cell": {"name": "cell 2", "atoms": "In32 Ga16 Zn24 O96", "side_Å": 12.93, "film's_density_g/cm³": 6.04}, "¹¹⁵In": {"columns": "the atom (and its neighbours), its shortest and longest bonds in Å, C_Q in MHz in r²SCAN, LAK, HSE06 and semicore r²SCAN, and η in r²SCAN", "rows": ["0 (5 O) 2.07 2.20 -172 -169 -182 -188 0.66", "1 (5 O) 2.06 2.61 -138 -137 -148 -166 0.94", "2 (6 O) 2.10 2.43 257 255 270 270 0.90", "3 (6 O) 2.09 2.45 203 203 214 218 0.71", "4 (6 O) 2.09 2.25 199 198 208 235 0.95", "5 (4 O) 1.98 2.12 -356 -352 -382 -380 0.42", "6 (5 O) 2.02 2.61 207 205 217 219 0.70", "7 (6 O) 2.09 2.25 86 85 90 101 0.85", "8 (5 O) 2.09 2.35 -175 -174 -187 -191 0.46", "9 (5 O) 2.08 2.23 -91 -91 -97 100 0.77", "10 (6 O) 2.14 2.28 89 88 92 90 0.73", "11 (6 O) 2.10 2.46 -206 -205 -215 -219 0.64", "12 (6 O) 2.11 2.26 -160 -159 -167 -170 0.60", "13 (6 O) 2.12 2.38 181 179 191 187 0.90", "14 (5 O) 2.04 2.23 -158 -156 -170 171 0.84", "15 (5 O) 2.07 2.23 -162 -161 -170 181 0.98", "16 (6 O) 2.08 2.40 -251 -248 -267 -278 0.27", "17 (5 O) 2.04 2.19 215 212 224 248 0.20", "18 (5 O) 2.10 2.41 259 256 272 279 0.92", "19 (5 O) 2.06 2.24 241 238 253 278 0.36", "20 (6 O) 2.08 2.40 277 274 291 291 0.65", "21 (6 O) 2.08 2.32 -149 -147 -158 -172 0.90", "22 (5 O) 2.09 2.56 153 151 164 188 0.98", "23 (5 O) 2.07 2.28 -293 -293 -307 -312 0.68", "24 (5 O) 2.08 2.17 277 273 289 314 0.48", "25 (6 O) 2.05 2.33 -231 -230 -243 -248 0.37", "26 (6 O) 2.09 2.31 -152 -152 -157 -140 0.36", "27 (5 O) 2.08 2.21 296 292 310 332 0.10", "28 (6 O) 2.05 2.26 -123 -122 -129 -128 0.70", "29 (4 O) 2.04 2.12 -262 -258 -277 -286 0.53", "30 (6 O) 2.08 2.46 -193 -192 -203 -208 0.86", "31 (6 O) 2.05 2.51 324 322 339 347 0.62"], "mean_size_of_C_Q_MHz": {"all": {"r²SCAN": 204, "LAK": 202, "HSE06": 215, "semicore r²SCAN": 223}, "the 14 with 5 O": {"r²SCAN": 203, "LAK": 201, "HSE06": 214, "semicore r²SCAN": 226}, "the 16 with 6 O": {"r²SCAN": 193, "LAK": 191, "HSE06": 202, "semicore r²SCAN": 206}}}, "⁷¹Ga": {"columns": "the atom (and its neighbours), its shortest and longest bonds in Å, C_Q in MHz in r²SCAN, LAK, HSE06 and semicore r²SCAN, and η in r²SCAN", "rows": ["32 (4 O) 1.79 1.88 -18.9 -19.0 -19.8 -20.9 0.72", "33 (4 O) 1.84 1.88 -8.4 -8.3 -8.5 -9.2 0.89", "34 (4 O) 1.81 1.86 -14.1 -14.0 -14.8 -15.1 0.76", "35 (4 O) 1.85 1.92 -20.7 -20.9 -21.6 -23.2 0.28", "36 (5 O) 1.84 2.10 13.4 13.7 13.7 13.5 0.38", "37 (4 O) 1.82 1.88 21.2 21.2 22.1 22.9 0.57", "38 (4 O) 1.80 1.89 15.5 15.5 16.1 16.9 0.47", "39 (5 O) 1.86 2.14 29.4 29.5 30.1 32.4 0.25", "40 (4 O) 1.80 1.89 16.8 16.8 17.5 17.9 0.83", "41 (4 O) 1.84 1.91 18.4 18.3 18.9 20.3 0.53", "42 (4 O) 1.83 1.88 6.3 6.4 6.5 7.0 0.59", "43 (4 O) 1.85 1.92 15.8 15.9 16.3 17.2 0.68", "44 (4 O) 1.82 1.85 6.6 6.6 6.7 7.4 0.81", "45 (4 O) 1.83 1.89 -15.4 -15.5 -16.1 -16.9 0.55", "46 (5 O) 1.83 2.17 14.5 14.6 14.9 14.9 0.65", "47 (5 O) 1.86 2.07 -10.7 -10.9 -11.3 -11.3 0.80"], "mean_size_of_C_Q_MHz": {"all": {"r²SCAN": 15.4, "LAK": 15.4, "HSE06": 15.9, "semicore r²SCAN": 16.7}, "the 12 with 4 O": {"r²SCAN": 14.8, "LAK": 14.9, "HSE06": 15.4, "semicore r²SCAN": 16.2}, "the 4 with 5 O": {"r²SCAN": 17.0, "LAK": 17.2, "HSE06": 17.5, "semicore r²SCAN": 18.0}}}, "⁶⁷Zn": {"columns": "the atom (and its neighbours), its shortest and longest bonds in Å, C_Q in MHz in r²SCAN, LAK, HSE06 and semicore r²SCAN, and η in r²SCAN", "rows": ["48 (4 O) 1.89 2.08 -32.6 -32.9 -34.1 -33.7 0.57", "49 (4 O) 1.96 1.99 6.6 6.9 6.8 7.3 0.95", "50 (4 O) 1.92 2.10 27.6 28.1 28.1 28.4 0.65", "51 (4 O) 1.87 2.05 21.9 22.1 22.2 22.5 0.67", "52 (4 O) 1.95 2.08 -16.5 -16.8 -17.1 -17.3 0.63", "53 (4 O) 1.99 2.09 21.3 21.8 21.4 23.2 0.17", "54 (5 O) 1.99 2.17 16.8 17.3 16.9 17.5 0.03", "55 (4 O) 1.92 2.03 17.1 17.5 17.6 17.0 0.86", "56 (4 O) 1.91 2.04 -19.1 -19.3 -19.9 -19.2 0.33", "57 (4 O) 1.91 2.06 25.2 25.6 25.7 26.6 0.34", "58 (4 O) 1.91 2.00 20.0 20.4 20.4 20.3 0.40", "59 (4 O) 1.86 2.02 -27.3 -27.4 -28.7 -27.7 0.74", "60 (5 O) 2.05 2.22 -9.5 -9.8 -9.7 -9.8 0.94", "61 (4 O) 1.93 2.01 -18.0 -18.2 -18.7 -18.2 0.67", "62 (4 O) 1.93 2.00 16.0 16.4 16.5 15.5 0.78", "63 (5 O) 2.03 2.13 6.3 6.4 6.2 7.2 0.87", "64 (5 O) 1.99 2.37 -13.1 -13.4 -13.4 -13.4 0.10", "65 (4 O) 1.91 2.13 32.1 32.7 32.5 33.7 0.22", "66 (4 O) 1.89 2.07 25.4 25.8 26.0 25.7 0.43", "67 (5 O) 1.96 2.34 -14.0 -14.3 -14.7 -13.1 0.66", "68 (4 O) 1.88 2.03 20.8 21.3 21.2 21.5 0.54", "69 (4 O) 1.94 2.12 30.0 30.6 30.2 31.9 0.21", "70 (4 O) 1.87 2.03 20.4 21.1 21.0 20.3 0.58", "71 (5 O) 1.94 2.42 -16.7 -17.1 -17.4 -17.6 0.97"], "mean_size_of_C_Q_MHz": {"all": {"r²SCAN": 19.8, "LAK": 20.1, "HSE06": 20.3, "semicore r²SCAN": 20.3}, "the 18 with 4 O": {"r²SCAN": 22.1, "LAK": 22.5, "HSE06": 22.7, "semicore r²SCAN": 22.8}, "the 6 with 5 O": {"r²SCAN": 12.7, "LAK": 13.1, "HSE06": 13.0, "semicore r²SCAN": 13.1}}}, "¹⁷O": {"columns": "the atom (and its neighbours), its shortest and longest bonds in Å, C_Q in MHz in r²SCAN, LAK, HSE06 and semicore r²SCAN, and η in r²SCAN", "rows": ["72 (Ga2Zn2) 1.84 2.37 -3.03 -2.86 -3.19 -3.05 0.74", "73 (In2Zn2) 2.09 2.14 2.37 2.10 2.60 2.38 0.07", "74 (In2Zn2) 1.96 2.21 -2.87 -2.78 -2.93 -2.85 0.72", "75 (In3Zn) 1.95 2.25 2.67 2.56 2.72 2.65 0.53", "76 (In4) 2.12 2.46 5.32 4.88 5.67 5.32 0.10", "77 (In3Zn) 2.08 2.37 3.42 3.23 3.60 3.40 0.85", "78 (In4) 2.17 2.24 -2.09 -1.98 -2.22 -2.08 0.60", "79 (InGaZn) 1.79 2.05 -3.53 -3.34 -3.71 -3.54 0.93", "80 (In2Zn2) 1.98 2.22 1.47 1.33 1.62 1.48 0.61", "81 (In2Zn) 1.87 2.08 4.74 4.29 5.01 4.74 0.37", "82 (In3Zn) 1.94 2.28 -1.96 -1.90 -1.98 -1.94 0.69", "83 (Ga2Zn) 1.86 2.07 4.67 4.43 4.86 4.70 0.92", "84 (In2Zn) 1.99 2.04 5.99 5.67 6.20 5.96 0.11", "85 (InGaZn) 1.80 2.08 4.23 3.90 4.42 4.24 0.29", "86 (InGa2) 1.84 2.31 5.76 5.42 5.97 5.77 0.66", "87 (In2Ga) 1.83 2.14 6.28 5.85 6.52 6.29 0.25", "88 (In2Ga) 2.03 2.16 4.20 3.91 4.43 4.20 0.88", "89 (InGa2Zn) 1.90 2.51 2.24 2.10 2.28 2.24 0.42", "90 (InGaZn) 1.83 2.02 4.90 4.47 5.15 4.90 0.51", "91 (In4) 2.10 2.46 3.30 3.11 3.45 3.28 0.13", "92 (In2Zn2) 1.95 2.26 -2.00 -1.79 -2.12 -1.99 0.34", "93 (GaZn3) 1.89 2.03 -1.79 -1.77 -1.87 -1.81 0.48", "94 (InGa2) 1.85 2.21 4.72 4.40 4.92 4.74 0.47", "95 (InZn2) 1.89 2.04 3.92 3.62 4.11 3.91 0.57", "96 (In2Ga) 1.92 2.14 6.43 6.00 6.72 6.43 0.55", "97 (InGa2) 1.86 2.17 4.55 4.28 4.71 4.57 0.41", "98 (InGa2) 1.86 2.15 5.38 5.00 5.61 5.39 0.47", "99 (InGaZn) 1.84 2.09 5.39 5.07 5.58 5.40 0.26", "100 (In2Zn2) 1.94 2.17 3.66 3.41 3.85 3.65 0.39", "101 (In2Zn2) 1.97 2.17 2.09 1.95 2.22 2.08 0.91", "102 (In2Zn2) 1.92 2.13 -0.85 -0.78 -0.91 -0.84 0.26", "103 (InGa2) 1.80 2.17 5.01 4.66 5.22 5.01 0.45", "104 (In2Ga) 1.87 2.14 4.31 -3.96 4.61 4.31 0.95", "105 (In2Zn2) 1.95 2.24 1.46 1.46 1.36 1.43 0.66", "106 (In2Zn2) 1.92 2.17 0.74 0.71 0.76 0.72 0.60", "107 (InGaZn2) 1.88 2.41 2.53 2.44 2.64 2.55 0.41", "108 (In2Ga) 1.83 2.18 -5.26 -5.04 5.47 -5.26 0.98", "109 (In3) 2.08 2.15 5.34 4.89 5.65 5.34 0.23", "110 (In3) 2.04 2.12 6.24 5.75 6.53 6.23 0.27", "111 (GaZn3) 1.86 2.22 3.32 3.13 3.47 3.31 0.64", "112 (In3Ga) 1.86 2.40 2.78 2.64 2.86 2.78 0.88", "113 (In3) 2.05 2.11 5.77 5.37 6.04 5.76 0.35", "114 (In2Ga) 1.82 2.11 4.00 3.72 4.21 3.99 0.56", "115 (In2GaZn) 1.85 2.24 -2.58 -2.49 2.67 -2.60 0.96", "116 (InGaZn) 1.85 2.08 4.09 3.88 4.22 4.10 0.66", "117 (InGaZn) 1.83 2.05 4.08 3.73 4.30 4.08 0.81", "118 (In2Ga) 1.84 2.13 4.75 4.41 4.99 4.76 0.79", "119 (InGaZn2) 1.86 2.24 3.60 3.38 3.80 3.60 0.63", "120 (InZn3) 1.98 2.08 2.27 2.12 -2.40 2.26 0.96", "121 (In2GaZn) 1.82 2.25 -2.57 -2.44 -2.68 -2.58 0.78", "122 (In2GaZn) 1.87 2.38 -2.45 -2.32 -2.51 -2.46 0.84", "123 (Zn4) 1.91 1.97 -1.76 -1.72 -1.77 -1.75 0.55", "124 (In2GaZn) 1.93 2.26 2.76 2.69 2.79 2.76 0.78", "125 (In2Zn2) 1.98 2.23 3.55 3.34 3.69 3.54 0.38", "126 (In2GaZn) 1.89 2.32 -3.45 -3.25 -3.63 -3.43 0.50", "127 (In3Zn) 2.10 2.34 4.59 4.34 4.76 4.57 0.50", "128 (Ga2Zn2) 1.83 2.42 2.21 2.01 2.37 2.22 0.67", "129 (In2Zn) 2.02 2.14 3.09 2.78 3.29 3.08 0.24", "130 (InGa2Zn) 1.89 2.61 -3.37 -3.23 -3.51 -3.38 0.86", "131 (In2GaZn) 2.00 2.23 -2.17 -2.06 -2.30 -2.17 0.90", "132 (In3Zn) 1.99 2.26 2.23 2.16 2.24 2.22 0.60", "133 (InGaZn) 1.95 2.10 5.18 4.81 5.39 5.17 0.67", "134 (In2Zn2) 1.96 2.22 -1.47 -1.34 -1.56 -1.46 0.61", "135 (InGaZn2) 1.97 2.15 3.93 3.74 4.05 3.91 0.56", "136 (In3) 2.08 2.10 5.67 5.18 6.02 5.67 0.18", "137 (InGaZn2) 1.96 2.17 2.27 2.06 2.38 2.27 0.25", "138 (In3Ga) 1.84 2.56 -3.80 -3.62 -3.90 -3.81 0.47", "139 (InZn3) 2.00 2.21 -3.24 -3.06 -3.40 -3.22 0.42", "140 (In2Zn) 2.06 2.14 4.69 4.35 4.92 4.68 0.78", "141 (InGaZn2) 1.91 2.21 2.63 2.60 2.71 2.64 0.84", "142 (InGaZn) 1.82 2.23 4.76 -4.49 -4.99 -4.77 1.00", "143 (In2Zn2) 1.93 2.24 -2.08 -1.97 -2.18 -2.08 0.90", "144 (In3Zn) 2.05 2.40 4.56 4.18 4.84 4.57 0.50", "145 (In2Zn2) 1.98 2.16 2.60 2.39 2.77 2.59 0.37", "146 (In2GaZn) 1.97 2.23 -3.35 -3.21 -3.49 -3.35 0.89", "147 (In2Ga) 1.84 2.14 -3.36 -3.24 -3.48 -3.37 0.90", "148 (Ga2Zn) 1.83 1.96 5.68 5.31 5.85 5.69 0.81", "149 (In4) 2.16 2.26 2.44 2.25 2.59 2.43 0.58", "150 (In4) 2.17 2.35 2.74 2.66 -2.87 -2.73 1.00", "151 (In4) 2.08 2.19 1.14 1.05 1.19 1.13 0.30", "152 (InGaZn) 1.81 2.18 4.00 3.70 4.19 4.02 0.46", "153 (In3Zn) 2.08 2.35 3.98 3.78 4.10 3.95 0.59", "154 (InGa2) 1.88 2.18 5.40 5.16 5.55 5.41 0.27", "155 (In3Zn) 2.03 2.31 -2.40 -2.21 -2.55 -2.39 0.64", "156 (In2GaZn) 1.88 2.43 1.66 1.61 1.64 1.66 0.95", "157 (In2Ga2) 1.94 2.25 3.64 3.48 3.75 3.65 0.32", "158 (In2Ga) 1.84 2.23 4.59 4.30 4.77 4.60 0.96", "159 (In3Zn) 2.11 2.21 -3.31 -3.20 -3.42 -3.29 0.50", "160 (InGa2Zn) 1.89 2.45 -1.79 -1.66 -1.92 -1.81 0.97", "161 (GaZn2) 1.83 1.99 4.68 4.36 4.84 4.68 0.45", "162 (GaZn2) 1.85 1.93 5.87 5.60 6.00 5.86 0.76", "163 (In2GaZn) 1.92 2.30 -2.66 -2.53 -2.79 -2.66 0.59", "164 (In2Ga) 1.90 2.11 6.14 5.85 6.29 6.14 0.17", "165 (In2Zn) 1.89 2.09 4.10 3.77 4.34 4.09 0.49", "166 (In2GaZn) 1.84 2.61 3.77 3.50 3.95 3.77 0.56", "167 (InZn2) 1.90 1.98 4.95 4.44 5.23 4.95 0.42"], "mean_size_of_C_Q_MHz": {"all": {"r²SCAN": 3.61, "LAK": 3.38, "HSE06": 3.77, "semicore r²SCAN": 3.61}, "the 40 with 3 metals": {"r²SCAN": 4.89, "LAK": 4.56, "HSE06": 5.11, "semicore r²SCAN": 4.89}, "the 56 with 4 metals": {"r²SCAN": 2.7, "LAK": 2.55, "HSE06": 2.81, "semicore r²SCAN": 2.69}}}, "run_times": ["r²SCAN ground state, with core levels and field gradients, in VASP (168 atoms): 508 s on 16 vCPUs (Intel Xeon).", "LAK ground state, with core levels and field gradients, in VASP (168 atoms): 656 s on 16 vCPUs (Intel Xeon).", "HSE06 ground state, with core levels and field gradients, in VASP (168 atoms): 2,970 s on 16 vCPUs (AMD EPYC).", "semicore r²SCAN ground state, with core levels and field gradients, in VASP (168 atoms): 2,275 s on 16 vCPUs (AMD EPYC)."]}